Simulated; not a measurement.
{"formula": "LiOH", "space_group": "P4/nmm", "property": "dielectric response", "method": {"name": "r²SCAN perturbation theory for the field, and r²SCAN+rVV10 finite displacements for the vibrations, at 0 K", "program": "dft"}, "notes": ["Harmonic stretches of bonds to H lie several per cent above the real ones.", "Any group that turns in the real crystal, and would add to the static permittivity, is held here in one orientation.", "The indices and the reflectance, at normal incidence, hold well below the gap and above the vibrations, and the polarisability is by Clausius and Mossotti's relation. A single permittivity is a mean over directions, and the single index and the reflectance follow from the mean electronic permittivity. The principal indices are listed lowest first, and the birefringence is their spread.", "Tensors have x along a and y in the plane of a and b, and a Born tensor is that of the atom at its site's listed position, with a row for each direction of the field.", "The listed frequencies are harmonic, at Γ and transverse, with each degenerate set given once. Stability away from Γ wasn't calculated.", "The remaining notes are on the crystal's structure and ground state.", "A real form can lie above another if it is made at high pressure or temperature. DFT can also misrank two forms, as r²SCAN puts rutile above anatase, and hcp Co above bcc.", "The gap in r²SCAN+rVV10 is typically 20 to 30% too narrow, by our tests."], "structure": {"origin_choice": 2, "cell": {"a": 3.497, "c": 4.17}, "sites": [["Li", "2a", 0.75, 0.25, 0], ["O", "2c", 0.25, 0.25, 0.2028], ["H", "2c", 0.25, 0.25, 0.4332]], "relaxed_in": "r²SCAN+rVV10", "starting_structure": "a measured one from the Crystallography Open Database"}, "values": {"static_permittivity": 6.18, "electronic_permittivity": 2.23, "ionic_permittivity": 3.95, "refractive_index": 1.49, "principal_refractive_indices": [1.474, 1.503, 1.503], "birefringence": 0.029, "reflectance_below_the_gap": 0.039, "electronic_polarisability_Å3_per_formula_unit": 1.77, "static_permittivity_tensor": [[7.64, 0, 0], [0, 7.64, 0], [0, 0, 3.25]], "electronic_permittivity_tensor": [[2.26, 0, 0], [0, 2.26, 0], [0, 0, 2.17]], "born_charges_e": [{"site": "Li", "mean": 0.94, "tensor": [[0.96, 0, 0], [0, 0.96, 0], [0, 0, 0.89]]}, {"site": "O", "mean": -1.26, "tensor": [[-1.37, 0, 0], [0, -1.37, 0], [0, 0, -1.04]]}, {"site": "H", "mean": 0.32, "tensor": [[0.41, 0, 0], [0, 0.41, 0], [0, 0, 0.15]]}], "infrared_active_frequencies_cm-1": [345, 486, 542, 3835], "permittivity_that_each_adds": [2.64, 0.95, 0.36, 0.0], "other_optical_frequencies_cm-1": [289, 325, 357, 564, 643, 3825], "highest_polar_longitudinal_frequency_cm-1": 3839}, "measured": ["The measured highest infrared-active phonon that isn't an LO mode is 3678 cm⁻¹, an O–H stretch, by infrared absorption, on a thin solid layer (Jones, The Journal of Chemical Physics, 1954).", "A measured frequency includes anharmonicity, which a harmonic one leaves out, and a mode that the measurement doesn't see can lie higher.", "Measured: refractive index 1.464 (at 589 nm).", "Measured: refractive index 1.464."], "ground_state": {"method": "r²SCAN+rVV10", "program": "dft", "energy_above_hull_meV_per_atom": 7, "magnetic_order": "none"}, "notes_on_the_results": {"notes": ["Of the 3.95 that the ions add to the mean permittivity, 2.64 comes from the vibration at 345 cm⁻¹ (kinetic energy 93% H), 0.95 from that at 486 cm⁻¹ (71% Li and 26% O) and 0.36 from that at 542 cm⁻¹ (71% Li and 28% O). The polar vibrations' mean frequency, weighted by what each adds and taken over inverse squares, is 380 cm⁻¹.", "The lowest optical vibration's kinetic energy is 92% O, and the highest one's 94% H.", "The structure's symmetry forbids piezoelectricity.", "The remaining notes are on the crystal's structure and ground state.", "Its volume ends 6% smaller than in the measured structure from which it began. The calculation leaves out thermal and zero-point expansion.", "The crystal lies 7 meV per atom above another structure of this formula, one from our own calculations in space group P4_2/mbc."], "on_the_method": {"known_error": "In our tests against measurements, in r²SCAN, electronic permittivities of main-group and closed-shell compounds were typically 4% too high (65 crystals), and static ones under 20 were 4% off (85, mostly measured at room temperature), but no tested crystal was molecular or hydrogen-bonded."}}, "run_times": {"this_property": ["r²SCAN+rVV10 finite-difference Γ-point phonons with their ground state (6 atoms, 192 k-points): 19 s on 4 vCPUs (AMD EPYC).", "r²SCAN DFPT permittivity and Born charges with their ground state (6 atoms, 192 k-points, further k-points of its own for the field's response): 6 s on 4 vCPUs (AMD EPYC).", "Together these used 1.7 vCPU-minutes."]}}